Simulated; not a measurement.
{"material": "Ru(0001) on W₂C(101) (ζ-Fe₂N structure)", "family": "metal films on ceramics with which they would react", "design": {"metal": "Ru(0001)", "substrate": "W2C(101)"}, "interface": "Ru(0001) on W₂C(101) (ζ-Fe₂N structure)", "metal_structure": "hcp", "model": "A clean film on a clean face, at 0 K. It is strained to a common cell with at least six of its atoms to a layer, and never to a smaller one or a multiple of that, even where the two lattices match, so it usually meets the face at many different sites. The work of adhesion is the work to part them, or twice the metal's surface energy if that is less. The contact angle follows from it by the Young–Dupré equation.", "method": "r²SCAN+rVV10 with PAW at 450 eV, in the DFT code. The learned potential PET-MAD searched for the face's reconstruction and the film's placing, and DFT relaxed the lowest that it found, with the ceramic's lower half held and the film's outer layers rigid. There is no dipole correction. Each material's crystal and surface energy, and an insulator's band edges, were calculated once beforehand, and aren't among this design's timed runs.", "check_against_measurements": {"summary": "This method failed its check. On 45 pairs that would react, changes in the work of adhesion were 1.3 J/m² from those of liquid drops, mostly read at second hand, where 0.45 was allowed and predicting none gives 0.94. Under half of the large changes had the right sign. The drops' works were divided by 0.78, for temperature. A real drop lies on the products of its reaction, while this film lies on the unreacted crystal. The angle was not scored, and the height and any barrier are unchecked.", "properties": {}}, "work_of_adhesion_J_per_m2": 4.84, "work_to_part_J_per_m2": 4.84, "work_to_part_before_sides_relax_J_per_m2": 5.64, "work_to_part_by_PET_MAD_J_per_m2": 4.02, "given_back_as_sides_relax_J_per_m2": {"film": 0.39, "ceramic": 0.42}, "contact_angle_degrees": 61, "metal_surface_energy_J_per_m2": 3.24, "ceramic_surface_energy_mean_of_both_faces_J_per_m2": 3.32, "first_layer_above_highest_ceramic_atom_angstrom": 1.86, "first_layer_to_nearest_ceramic_atom": {"Ru–W": {"least_angstrom": 2.45, "mean_angstrom": 2.61, "film_atoms": 14, "film_atoms_near_the_least": 14, "near_means_within_angstrom": 0.35}, "Ru–C": {"least_angstrom": 2.14, "mean_angstrom": 2.74, "film_atoms": 14, "film_atoms_near_the_least": 6, "near_means_within_angstrom": 0.35}}, "in_the_top_angstrom_of_a_cell_of_the_bare_face": "2 C and 4 W", "area_angstrom2": 85.1, "film_principal_strains": [-0.0167, -0.0181], "angle_as_laid_between_film_shortest_in_plane_bond_and_face_shortest_repeat_degrees": 10.9, "k_mesh": [4, 2, 1], "crystals": ["W₂C is indexed in Pbcn, with a = 4.710 Å, b = 6.064 Å, c = 5.195 Å, as DFT relaxed it. It started from the Materials Project's entry mp-2034, which PET-MAD relaxed first."], "structure_relaxed_by_PET_MAD": {"cell_angstrom": [[-7.013, 0.0, 0.0], [0.0, -12.129, 0.0], [0.0, 0.0, 28.578]], "elements": ["W", "W", "W", "W", "C", "C", "C", "C", "W", "W", "W", "W", "W", "W", "W", "W", "C", "C", "C", "C", "W", "W", "W", "W", "W", "W", "W", "W", "C", "C", "C", "C", "W", "W", "W", "W", "W", "W", "W", "W", "C", "C", "C", "C", "W", "W", "W", "W", "W", "W", "W", "W", "C", "C", "C", "C", "W", "W", "W", "W", "W", "W", "W", "W", "C", "C", "C", "C", "W", "W", "W", "W", "Ru", "Ru", "Ru", "Ru", "Ru", "Ru", "Ru", "Ru", "Ru", "Ru", "Ru", "Ru", "Ru", "Ru", "Ru", "Ru", "Ru", "Ru", "Ru", "Ru", "Ru", "Ru", "Ru", "Ru", "Ru", "Ru", "Ru", "Ru", "Ru", "Ru", "Ru", "Ru", "Ru", "Ru", "Ru", "Ru", "Ru", "Ru", "Ru", "Ru", "Ru", "Ru", "Ru", "Ru", "Ru", "Ru", "Ru", "Ru", "Ru", "Ru", "Ru", "Ru", "Ru", "Ru", "Ru", "Ru"], "positions_angstrom": [[-6.372, -3.797, 5.741], [-6.372, -9.861, 5.741], [-6.339, -0.765, 5.764], [-6.339, -6.83, 5.764], [-1.356, -0.767, 5.712], [-1.356, -6.831, 5.712], [-4.879, -2.286, 5.5], [-4.879, -8.351, 5.5], [-3.344, -0.906, 6.175], [-3.344, -6.97, 6.175], [-3.362, -3.673, 6.168], [-3.362, -9.738, 6.168], [-1.201, -2.298, 7.194], [-1.201, -8.362, 7.194], [-1.197, -5.322, 7.227], [-1.197, -11.386, 7.227], [-3.292, -5.315, 7.456], [-3.292, -11.38, 7.456], [-1.377, -3.821, 5.686], [-1.377, -9.886, 5.686], [-5.376, -5.303, 7.699], [-5.376, -11.367, 7.699], [-5.358, -2.315, 7.8], [-5.358, -8.379, 7.8], [-3.115, -3.803, 8.934], [-3.115, -9.867, 8.934], [-3.112, -0.756, 8.939], [-3.112, -6.82, 8.939], [-1.658, -2.296, 9.224], [-1.658, -8.361, 9.224], [-5.175, -0.734, 9.216], [-5.175, -6.798, 9.216], [-0.227, -0.745, 9.477], [-0.227, -6.809, 9.477], [-0.185, -3.777, 9.523], [-0.185, -9.842, 9.523], [-5.044, -2.322, 10.63], [-5.053, -8.378, 10.639], [-4.996, -5.336, 10.729], [-5.002, -11.409, 10.734], [-0.091, -5.305, 10.956], [-0.095, -11.4, 10.962], [-3.587, -3.783, 11.03], [-3.595, -9.848, 11.024], [-2.185, -5.326, 11.266], [-2.186, -11.389, 11.272], [-2.102, -2.3, 11.296], [-2.117, -8.354, 11.287], [-7.008, -3.778, 12.419], [-7.009, -9.86, 12.4], [-6.945, -0.76, 12.472], [-6.97, -6.803, 12.418], [-2.014, -0.791, 12.769], [-2.015, -6.82, 12.786], [-5.496, -2.31, 12.635], [-5.542, -8.357, 12.649], [-4.102, -0.73, 12.948], [-4.094, -6.83, 12.984], [-3.962, -3.774, 13.123], [-4.029, -9.796, 13.109], [-1.845, -2.313, 14.247], [-1.899, -8.454, 14.163], [-1.908, -5.302, 14.248], [-1.901, -11.403, 14.214], [-0.443, -3.786, 14.691], [-0.467, -9.882, 14.652], [-3.913, -5.383, 14.562], [-3.92, -11.399, 14.519], [-5.951, -5.311, 14.527], [-5.945, -11.357, 14.507], [-5.856, -2.377, 14.656], [-6.128, -8.212, 14.625], [-8.249, -7.557, 16.565], [-5.731, -6.761, 16.737], [-10.299, -5.858, 16.59], [-8.715, -10.155, 16.612], [-6.209, -9.42, 16.783], [-10.8, -8.441, 15.972], [-9.244, -12.835, 16.554], [-6.815, -11.973, 16.735], [-11.212, -11.04, 16.622], [-9.793, -15.402, 16.646], [-7.355, -14.531, 16.701], [-4.723, -13.608, 16.686], [-7.728, -17.112, 16.601], [-5.241, -16.24, 16.755], [-9.297, -8.736, 18.703], [-6.777, -7.897, 18.801], [-11.249, -7.055, 18.778], [-9.766, -11.354, 18.76], [-7.301, -10.511, 18.828], [-4.718, -9.612, 18.793], [-10.268, -13.974, 18.789], [-7.804, -13.117, 18.811], [-5.259, -12.201, 18.777], [-10.766, -16.587, 18.794], [-8.287, -15.716, 18.783], [-5.766, -14.803, 18.802], [-8.772, -6.171, 18.744], [-6.274, -17.421, 18.826], [-8.273, -7.612, 20.95], [-5.768, -6.746, 20.95], [-10.276, -5.88, 20.95], [-8.774, -10.211, 20.95], [-6.269, -9.345, 20.95], [-10.777, -8.478, 20.95], [-9.274, -12.81, 20.95], [-6.77, -11.944, 20.95], [-11.278, -11.078, 20.95], [-9.775, -15.409, 20.95], [-7.271, -14.543, 20.95], [-4.766, -13.677, 20.95], [-7.772, -17.142, 20.95], [-5.267, -16.276, 20.95], [-9.274, -8.767, 23.078], [-6.77, -7.901, 23.078], [-11.278, -7.035, 23.078], [-9.775, -11.366, 23.078], [-7.271, -10.5, 23.078], [-4.766, -9.634, 23.078], [-10.276, -13.965, 23.078], [-7.772, -13.099, 23.078], [-5.267, -12.233, 23.078], [-10.777, -16.564, 23.078], [-8.273, -15.698, 23.078], [-5.768, -14.832, 23.078], [-8.774, -6.168, 23.078], [-6.269, -17.431, 23.078]]}, "structure_relaxed_by_DFT": {"cell_angstrom": [[-7.013, 0.0, 0.0], [0.0, -12.129, 0.0], [0.0, 0.0, 28.578]], "elements": ["W", "W", "W", "W", "C", "C", "C", "C", "W", "W", "W", "W", "W", "W", "W", "W", "C", "C", "C", "C", "W", "W", "W", "W", "W", "W", "W", "W", "C", "C", "C", "C", "W", "W", "W", "W", "W", "W", "W", "W", "C", "C", "C", "C", "W", "W", "W", "W", "W", "W", "W", "W", "C", "C", "C", "C", "W", "W", "W", "W", "W", "W", "W", "W", "C", "C", "C", "C", "W", "W", "W", "W", "Ru", "Ru", "Ru", "Ru", "Ru", "Ru", "Ru", "Ru", "Ru", "Ru", "Ru", "Ru", "Ru", "Ru", "Ru", "Ru", "Ru", "Ru", "Ru", "Ru", "Ru", "Ru", "Ru", "Ru", "Ru", "Ru", "Ru", "Ru", "Ru", "Ru", "Ru", "Ru", "Ru", "Ru", "Ru", "Ru", "Ru", "Ru", "Ru", "Ru", "Ru", "Ru", "Ru", "Ru", "Ru", "Ru", "Ru", "Ru", "Ru", "Ru", "Ru", "Ru", "Ru", "Ru", "Ru", "Ru"], "positions_angstrom": [[-6.372, -3.797, 5.741], [-6.372, -9.861, 5.741], [-6.339, -0.765, 5.764], [-6.339, -6.83, 5.764], [-1.356, -0.767, 5.712], [-1.356, -6.831, 5.712], [-4.879, -2.286, 5.5], [-4.879, -8.351, 5.5], [-3.344, -0.906, 6.175], [-3.344, -6.97, 6.175], [-3.362, -3.673, 6.168], [-3.362, -9.738, 6.168], [-1.201, -2.298, 7.194], [-1.201, -8.362, 7.194], [-1.197, -5.322, 7.227], [-1.197, -11.386, 7.227], [-3.292, -5.315, 7.456], [-3.292, -11.38, 7.456], [-1.377, -3.821, 5.686], [-1.377, -9.886, 5.686], [-5.376, -5.303, 7.699], [-5.376, -11.367, 7.699], [-5.358, -2.315, 7.8], [-5.358, -8.379, 7.8], [-3.115, -3.803, 8.934], [-3.115, -9.867, 8.934], [-3.112, -0.756, 8.939], [-3.112, -6.82, 8.939], [-1.658, -2.296, 9.224], [-1.658, -8.361, 9.224], [-5.175, -0.734, 9.216], [-5.175, -6.798, 9.216], [-0.227, -0.745, 9.477], [-0.227, -6.809, 9.477], [-0.185, -3.777, 9.523], [-0.185, -9.842, 9.523], [-5.03, -2.333, 10.618], [-5.043, -8.39, 10.626], [-4.992, -5.345, 10.739], [-4.995, -11.404, 10.732], [-0.08, -5.31, 10.946], [-0.08, -11.39, 10.953], [-3.58, -3.79, 11.046], [-3.586, -9.848, 11.026], [-2.172, -5.32, 11.262], [-2.175, -11.375, 11.275], [-2.104, -2.297, 11.287], [-2.117, -8.35, 11.275], [-7.017, -3.751, 12.376], [-7.031, -9.832, 12.385], [-6.955, -0.744, 12.453], [-6.973, -6.792, 12.418], [-2.011, -0.782, 12.752], [-2.007, -6.817, 12.779], [-5.509, -2.29, 12.601], [-5.538, -8.346, 12.607], [-4.092, -0.711, 12.908], [-4.083, -6.795, 12.911], [-3.969, -3.724, 13.121], [-4.022, -9.774, 13.096], [-1.819, -2.304, 14.234], [-1.901, -8.455, 14.166], [-1.908, -5.278, 14.227], [-1.894, -11.404, 14.226], [-0.415, -3.806, 14.707], [-0.438, -9.855, 14.663], [-3.915, -5.383, 14.514], [-3.914, -11.417, 14.486], [-5.947, -5.332, 14.483], [-5.932, -11.35, 14.467], [-5.911, -2.329, 14.616], [-6.056, -8.231, 14.6], [-8.271, -7.599, 16.492], [-5.755, -6.799, 16.698], [-10.314, -5.901, 16.507], [-8.717, -10.215, 16.58], [-6.233, -9.468, 16.726], [-10.819, -8.5, 16.042], [-9.248, -12.883, 16.516], [-6.814, -12.029, 16.65], [-11.214, -11.107, 16.584], [-9.796, -15.446, 16.592], [-7.374, -14.592, 16.662], [-4.707, -13.654, 16.631], [-7.735, -17.153, 16.565], [-5.248, -16.281, 16.715], [-9.283, -8.784, 18.712], [-6.781, -7.945, 18.778], [-11.256, -7.106, 18.737], [-9.77, -11.401, 18.744], [-7.295, -10.563, 18.788], [-4.722, -9.664, 18.754], [-10.275, -14.019, 18.769], [-7.796, -13.163, 18.788], [-5.263, -12.265, 18.739], [-10.769, -16.635, 18.755], [-8.293, -15.764, 18.772], [-5.766, -14.86, 18.777], [-8.772, -6.227, 18.733], [-6.27, -17.468, 18.798], [-8.277, -7.66, 20.887], [-5.772, -6.794, 20.887], [-10.28, -5.928, 20.887], [-8.778, -10.259, 20.887], [-6.273, -9.393, 20.887], [-10.781, -8.526, 20.887], [-9.279, -12.858, 20.887], [-6.774, -11.992, 20.887], [-11.282, -11.126, 20.887], [-9.78, -15.457, 20.887], [-7.275, -14.591, 20.887], [-4.771, -13.725, 20.887], [-7.776, -17.19, 20.887], [-5.272, -16.324, 20.887], [-9.279, -8.815, 23.015], [-6.774, -7.949, 23.015], [-11.282, -7.083, 23.015], [-9.78, -11.414, 23.015], [-7.275, -10.548, 23.015], [-4.771, -9.682, 23.015], [-10.28, -14.013, 23.015], [-7.776, -13.147, 23.015], [-5.272, -12.281, 23.015], [-10.781, -16.612, 23.015], [-8.277, -15.746, 23.015], [-5.772, -14.88, 23.015], [-8.778, -6.216, 23.015], [-6.273, -17.479, 23.015]]}, "notes_on_the_results": {"warnings": ["By PET-MAD's energies of known phases, these two would react, by 0.07 eV an atom. This is their contact before any new phase has grown."]}, "run_times": ["search of a film's placings with PET-MAD (128 atoms): 88 s on 16 vCPUs (AMD EPYC).", "r²SCAN+rVV10 relaxation of a slab, 5 runs (56 to 128 atoms): 58 to 563 s each on 16 vCPUs (AMD EPYC, Intel Xeon)."]}